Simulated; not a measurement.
{"formula": "HfZr2C2", "space_group": "C2/c", "property": "plasma frequency and Fermi velocity", "method": {"name": "r²SCAN", "program": "The DFT code and BoltzTraP2 26.3.1", "known_error": "In our tests on 28 metals, its plasma frequencies missed the measured ones by 13% in the median and were mostly too high, most of all in the magnets Fe and FeSn, at 1.7 and 2.6 times the measured."}, "notes": ["BoltzTraP2 interpolated the bands from 8541 irreducible k-points. The sums over the Fermi surface are at 300 K, without spin–orbit coupling. The plasma frequency is Drude's, unscreened. All electrons are taken to have one mean free path λ, which isn't calculated. Correlations that make electrons heavier are left out."], "caution": "Some of these results are doubtful; see the notes after them.", "structure": {"cell": {"a": 5.723, "b": 9.979, "c": 5.721, "beta": 108.71}, "sites": [["Hf", "4e", 0, 0.0691, 0.25], ["Zr", "4e", 0, 0.4277, 0.25], ["Zr", "4e", 0, 0.749, 0.25], ["C", "8f", 0.2466, 0.0816, 0.0006]], "relaxed_in": "r²SCAN", "starting_structure": "a calculated one from the Alexandria database"}, "values": {"plasma_frequency_eV": 3.64, "rms_fermi_velocity_1e5_m_per_s": 4.06, "resistivity_times_mean_free_path_1e-16_ohm_m2": 16.8, "lowest_plasma_frequency_eV": 2.8, "highest_plasma_frequency_eV": 4.14, "resistivity_times_mean_free_path_along_best_axis_1e-16_ohm_m2": 14.3, "resistivity_times_mean_free_path_along_worst_axis_1e-16_ohm_m2": 23.0}, "ground_state": {"method": "r²SCAN", "program": "dft", "energy_above_hull_meV_per_atom": 54, "magnetic_order": "none"}, "notes_on_the_results": {"notes": ["The plasma frequency is 4.14 eV along b, 3.85 along [101] and 2.80 along [10−1], with a root mean square of 3.64. On their own k-mesh, these sums have 0.48 states per eV and atom at the Fermi level.", "The resistivity times λ is 14.3 × 10⁻¹⁶ Ω m² along b, 15.3 along [101] and 23.0 along [10−1], with a harmonic mean of 16.8.", "These figures aren't quite converged: between the two densest k-meshes that were used, the lowest, the middle and the highest plasma frequency differ by 0.02, 0.20 and 0.08 eV, and their root mean square by 3%."]}, "run_times": {"this_property": ["r²SCAN single point with band energies, 14 runs (10 atoms, 288 k-points): from 10 s (bands at 150 k-points) to 65 s (bands at 1,708 k-points) on 16 vCPUs, summing to 7.0 min.", "BoltzTraP2, band interpolation and Boltzmann transport, 4 runs (10 atoms, 5 bands): from 5 s (150 irreducible k-points) to 49 s (2,846 irreducible k-points) on 4 vCPUs (AMD EPYC), summing to 69 s.", "BoltzTraP2, band interpolation and Boltzmann transport (10 atoms, 5 bands, 8,541 irreducible k-points): 3.2 min on 32 vCPUs (Intel Xeon).", "Together these used 3.7 vCPU-hours."]}}